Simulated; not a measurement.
{"formula": "Ag2MoI4O14", "space_group": "C2/c", "property": "relaxed structure and formation energy", "method": {"name": "r²SCAN", "program": "our DFT code", "known_error": "On oxides and halides in our tests, it missed measured formation enthalpies by 0.07 eV per atom and volumes by 1% on average. Its competing phases and elements may have used any of our builds. Put on one zero, their energies agreed within 0.13 meV per atom in nine of ten, but about one magnetic run in fifty ended in another state."}, "notes": ["A learned potential took the relaxation's first steps, and DFT finished it. No distortion of lower symmetry was looked for, except any that an order of spins or orbitals brings, so the crystal may be unstable against one.", "The values with spin–orbit coupling rest on a further run, with no atom moved. All the others leave it out. In our tests on six compounds, our DFT code and VASP differed by 0.01 eV per atom on average in the coupling's effect on the formation energy.", "The hull is built from a list of measured and predicted phases of these elements, in the same method. Most of those were relaxed by a learned potential and then loosely by DFT, which in a few left the potential's cell as it was.", "In our tests the cohesive energies of 22 transition metals missed by 0.4 eV per atom on average, and a compound carries its elements' errors in proportion.", "A label such as I1 counts that element's sites, in the structure's order.", "Our list of phases has no other structure of this formula, so none was compared.", "r²SCAN puts Cu's and Ag's filled d levels too high, so such a compound's gap is typically 0.8 to 1.5 eV too narrow, and can close."], "structure": {"cell": {"a": 12.571, "b": 5.702, "c": 17.516, "beta": 99.07}, "sites": [["Ag", "8f", 0.1747, -0.0014, 0.4615], ["Mo", "4e", 0, 0.9264, 0.25], ["I", "8f", 0.0435, 0.4134, 0.5886], ["I", "8f", 0.2125, 0.5048, 0.8265], ["O", "8f", 0.0128, 0.151, 0.8592], ["O", "8f", 0.0493, 0.3062, 0.9976], ["O", "8f", 0.1093, 0.1107, 0.2552], ["O", "8f", 0.1146, 0.3707, 0.7491], ["O", "8f", 0.1224, 0.3899, 0.3907], ["O", "8f", 0.1619, 0.2553, 0.5681], ["O", "8f", 0.2362, 0.2547, 0.1213]], "relaxed_in": "r²SCAN", "before_relaxation": {"source": "a measured one from the Crystallography Open Database", "space_group": "C2/c", "cell": {"a": 12.629, "b": 5.703, "c": 17.521, "beta": 99.78}, "sites": [["Ag", "8f", 0.1768, 0.0036, 0.461], ["Mo", "4e", 0, 0.9341, 0.25], ["I", "8f", 0.0413, 0.3962, 0.5886], ["I", "8f", 0.213, 0.4908, 0.8254], ["O", "8f", 0.0134, 0.1367, 0.8604], ["O", "8f", 0.0485, 0.3008, 0.9992], ["O", "8f", 0.1087, 0.1181, 0.2569], ["O", "8f", 0.1119, 0.3606, 0.7482], ["O", "8f", 0.127, 0.4086, 0.3911], ["O", "8f", 0.1612, 0.2468, 0.571], ["O", "8f", 0.2321, 0.2707, 0.1258]]}}, "values": {"formation_energy_eV_per_atom": -0.626, "energy_above_hull_meV_per_atom": 0, "cohesive_energy_eV_per_atom": 3.3, "band_gap_eV": 2.12, "gap_is_direct": false, "least_direct_gap_eV": 2.23, "density_g_per_cm3": 5.59, "volume_Å3_per_atom": 14.76, "magnetic_order": "none", "formation_energy_with_spin_orbit_eV_per_atom": -0.613, "band_gap_with_spin_orbit_eV": 2.07, "least_direct_gap_with_spin_orbit_eV": 2.16, "dimensions_of_bonding": 3, "is_polar": false, "nearest_neighbours_Å": {"Mo–O": 1.72, "I–O": 1.8, "Ag–O": 2.4}, "neighbours": {"Ag": "6 O at 2.40 to 2.63 Å [distorted AgO₆ trigonal prism; 1 more O at 3.14 Å]", "Mo": "6 O (2 at 1.72, 2 at 1.94 and 2 at 2.23 Å, the nearest two 105° apart) [MoO₆ octahedron, uneven bonds, angles 77 to 105°]", "I1": "5 O (3 at 1.82 to 1.94 and 2 at 2.27 to 2.44 Å)", "I2": "3 O (1 at 1.80, 1 at 1.82 and 1 at 1.85 Å) [IO₃ trigonal pyramid]", "O1": "1 Mo at 1.94 Å, 1 I at 1.94 Å (Mo–O–I 131°) and 1 Ag at 2.63 Å", "O2 and O5": "2 I (1 at 1.82 to 1.86 and 1 at 2.27 to 2.44 Å) and 1 Ag at 2.49 to 2.59 Å", "O3": "1 Mo at 1.72 Å", "O4": "1 I at 1.85 Å and 1 Mo at 2.23 Å (I–O–Mo 132°)", "O6": "1 I at 1.82 Å and 2 Ag at 2.40 and 2.61 Å", "O7": "1 I at 1.80 Å and 1 Ag at 2.41 Å (I–O–Ag 128°)"}, "shortest_distances_of_other_pairs_Å": {"Ag–Ag": 3.55}, "lowest_mixture_of_other_formulas": [{"formula": "AgI3O8", "space_group": "I-4", "share_of_atoms": 0.571, "formation_energy_eV_per_atom": -0.266, "structure_is_from": "the Materials Project"}, {"formula": "AgIO3", "space_group": "Pbca", "share_of_atoms": 0.238, "formation_energy_eV_per_atom": -0.319, "structure_is_from": "the Materials Project"}, {"formula": "MoO3", "space_group": "P2_1/c", "share_of_atoms": 0.191, "formation_energy_eV_per_atom": -2.069, "structure_is_from": "the Materials Project"}], "energy_above_that_mixture_meV_per_atom": -4}, "measured": ["Measured at an unlisted temperature: a = 12.629 Å, b = 5.703 Å, c = 17.521 Å and β = 99.78° (Sun et al., Dalton Transactions, 2009; COD 7024506). The relaxed volume is 0.3% smaller. In the measured cell, the relaxed fractional coordinates put every atom within 0.14 Å of its measured place.", "Measured: volume 14.80 Å³/atom (293 K, diffraction)."], "notes_on_the_results": {"notes": ["Through its 6 O, Ag shares edges with 1 Ag and 1 I, and corners with 1 Mo and 6 I. Through its 6 O, Mo shares corners with 2 Ag and 4 I. Through its 5 O, I1 shares edges with 1 Ag and 1 I, and corners with 4 Ag, 1 Mo and 1 I (I–O–I 125°). Through its 3 O, I2 shares corners with 2 Ag, 1 Mo and 1 I (I–O–I 125°).", "The formation energy is relative to fcc Ag, bcc Mo, solid I₂ and O₂ molecules.", "The MoO₃ in the mixture lies 28 meV per atom below a measured form, which is in space group Pnma (COD 9014987).", "The relaxed crystal is itself among the listed phases, one from the Materials Project, and the Materials Project or the COD lists a sample in its space group.", "No moments survive from a start with parallel spins.", "The band gap is indirect, from the zone-boundary point k = (1, 0, 0) to a point near k = (0.07, 0.46, −0.01). The least direct gap lies at a point near k = (0.78, 0.03, −0.05). Here k is in the reciprocal axes of the conventional cell."]}, "run_times": {"relaxation_and_ground_state": ["The learned potential PET-MAD, first guess at the structure, which DFT may not use (42 atoms): 20 s on 4 vCPUs (AMD EPYC).", "Our DFT code, r²SCAN single point (42 atoms, 15 k-points, spin-polarised): 11 s on 16 vCPUs (AMD EPYC).", "Our DFT code, r²SCAN single point (42 atoms, 12 k-points): 28 s on 4 vCPUs (Intel Xeon).", "Our DFT code, r²SCAN relaxation, 2 runs (42 atoms): 22 s (80 k-points, 2 steps) and 26 s (15 k-points, 12 steps) on 16 vCPUs (AMD EPYC).", "Our DFT code, r²SCAN single point with band energies, 3 runs (42 atoms, 15 k-points): from 11 s (bands at 10 k-points) to 1.9 min (bands at 64 k-points) on 16 vCPUs, summing to 2.3 min.", "Our DFT code, r²SCAN+SOC single point with band energies (42 atoms, 12 k-points, bands at 12 k-points): 33 s on 16 vCPUs (AMD EPYC).", "Together these used 65 vCPU-minutes."]}}